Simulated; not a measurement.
{"formula": "ScHf2Cu4Ge4", "space_group": "Immm", "property": "plasma frequency and Fermi velocity", "method": {"name": "r²SCAN", "program": "The DFT code and BoltzTraP2 26.3.1", "known_error": "In our tests on 28 metals, its plasma frequencies missed the measured ones by 13% in the median and were mostly too high, most of all in the magnets Fe and FeSn, at 1.7 and 2.6 times the measured."}, "notes": ["BoltzTraP2 interpolated the bands from 1483 irreducible k-points. The sums over the Fermi surface are at 300 K, without spin–orbit coupling. The plasma frequency is Drude's, unscreened. All electrons are taken to have one mean free path λ, which isn't calculated. Correlations that make electrons heavier are left out."], "values": {"plasma_frequency_eV": 3.5, "rms_fermi_velocity_1e5_m_per_s": 5.05, "resistivity_times_mean_free_path_1e-16_ohm_m2": 21.7, "lowest_plasma_frequency_eV": 2.74, "highest_plasma_frequency_eV": 4.15, "resistivity_times_mean_free_path_along_best_axis_1e-16_ohm_m2": 14.3, "resistivity_times_mean_free_path_along_worst_axis_1e-16_ohm_m2": 33.4}, "structure": {"cell": {"a": 3.969, "b": 6.525, "c": 13.187}, "sites": [["Sc", "2a", 0, 0, 0], ["Hf", "4j", 0.5, 0, 0.3761], ["Cu", "8l", 0, 0.3056, 0.3273], ["Ge", "4h", 0, 0.1985, 0.5], ["Ge", "4i", 0, 0, 0.2161]], "relaxed_in": "r²SCAN", "starting_structure": "a calculated one from the Open Quantum Materials Database"}, "ground_state": {"method": "r²SCAN", "program": "dft", "energy_above_hull_meV_per_atom": 24, "magnetic_order": "none"}, "notes_on_the_results": {"notes": ["The plasma frequency is 4.15 eV along b, 3.47 along a and 2.74 along c, with a root mean square of 3.50. On their own k-mesh, these sums have 0.29 states per eV and atom at the Fermi level.", "The resistivity times λ is 14.3 × 10⁻¹⁶ Ω m² along b, 26.0 along a and 33.4 along c, with a harmonic mean of 21.7."]}, "run_times": {"this_property": ["r²SCAN single point with band energies, 8 runs (11 atoms, 240 k-points): from 9 s (bands at 77 k-points) to 28 s (bands at 741 k-points) on 16 vCPUs, summing to 2.8 min.", "BoltzTraP2, band interpolation and Boltzmann transport, 4 runs (11 atoms, 5 bands): from 3 s (77 irreducible k-points) to 13 s (1,483 irreducible k-points) on 4 vCPUs (AMD EPYC), summing to 24 s.", "Together these used 47 vCPU-minutes."]}}